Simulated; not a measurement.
{"formula": "Ce3Rh2", "space_group": "R-3", "property": "magnetic ground state among collinear orders", "method": {"name": "r²SCAN", "program": "dft", "known_error": "On compounds of Ce, Yb and the actinides in our tests, it told rightly whether a magnet has a net moment or is an antiferromagnet in 29 of 41, and gave moments to 30 of 43 that have no magnetic order. Its competing phases and elements may have used any of our builds. Put on one zero, their energies agreed within 0.13 meV per atom in nine of ten, but about one magnetic run in fifty ended in another state."}, "notes": ["The moments are spins alone, and a site's is that within a sphere whose radius is about 0.4 of its atom's shortest bond.", "A label such as Ce1 counts that element's sites, in the structure's order.", "r²SCAN leaves the 4f electron of trivalent Ce at the Fermi level, which can make an insulator a metal. A partly filled 4f shell has several states in r²SCAN, and a calculation can end in one that is up to 0.1 eV per atom above the lowest.", "r²SCAN can give a metal moments that are too large, or that the real one lacks, and can choose the wrong order.", "The moment on Ce is the spin alone, without the orbital moment, which opposes the spin and is usually larger."], "caution": "Some of these results are doubtful; see the notes after them.", "values": {"magnetic_order": "antiferromagnetic", "kind_of_order_is_decided_in_this_method": false, "net_moment_μB_per_formula_unit": 0.0, "site_moments_μB": {"Ce1": [0.88, -0.88], "Ce2": [0.9, -0.9], "Ce3": [0.9, -0.9], "Rh": [0.05, -0.05]}, "list_of_orders": [{"order": "spins opposed in half of the Ce1–Ce2 pairs at 3.43 Å and none of the Ce1–Ce3 pairs at 3.45 Å", "energy_meV_per_magnetic_atom": -2.6}, {"order": "the ground state's order (spins opposed in all of the Ce1–Ce2 pairs at 3.43 Å and none of the Ce1–Ce3 pairs at 3.45 Å)", "energy_meV_per_magnetic_atom": -1.7}, {"order": "spins opposed in half of the Ce1–Ce2 pairs at 3.43 Å and half of the Ce1–Ce3 pairs at 3.45 Å", "energy_meV_per_magnetic_atom": -0.3}, {"order": "parallel spins", "energy_meV_per_magnetic_atom": 0}]}, "structure": {"cell": {"a": 8.729, "c": 16.853}, "sites": [["Ce", "3a", 0, 0, 0], ["Ce", "6c", 0, 0, 0.2057], ["Ce", "18f", 0.0208, 0.259, 0.5931], ["Rh", "18f", 0.0212, 0.6182, 0.5695]], "relaxed_in": "r²SCAN", "starting_structure": "a calculated one from the Materials Project"}, "ground_state": {"method": "r²SCAN", "program": "dft", "energy_above_hull_meV_per_atom": 15}, "notes_on_the_results": {"notes": ["By their coarse meshes of k-points, the list's energies can be several meV off.", "The magnetic order is undecided, since the lowest states are too close to rank with confidence. One of them has a net moment of 3.4 μB per formula unit, and the values are for another. Spins are opposed in all of the Ce1–Ce2 pairs at 3.47 Å and in none of the Ce2–Ce3 pairs at 3.58 Å.", "This is the lowest state found from 54 collinear starts. The list's distances and energies, per Ce, are from rougher runs with fewer k-points, on the structure relaxed from parallel spins. With the two compared states relaxed and with the full k-points, this state lies 1.6 meV per Ce below parallel spins. The order that is lowest in the list has no final run to set against this one, so the pattern of the opposed spins is in doubt. The list leaves out further states, from +1.0 up."]}}